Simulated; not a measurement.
{"formula": "Y6RuIn2", "space_group": "Pmm2", "property": "plasma frequency and Fermi velocity", "method": {"name": "r²SCAN", "program": "The DFT code and BoltzTraP2 26.3.1", "known_error": "In our tests on 28 metals, its plasma frequencies missed the measured ones by 13% in the median and were mostly too high, most of all in the magnets Fe and FeSn, at 1.7 and 2.6 times the measured."}, "notes": ["BoltzTraP2 interpolated the bands from 210 irreducible k-points. The sums over the Fermi surface are at 300 K, without spin–orbit coupling. The plasma frequency is Drude's, unscreened. All electrons are taken to have one mean free path λ, which isn't calculated. Correlations that make electrons heavier are left out.", "These are the figures of the magnetic order that is given, and can change much with that order.", "The remaining notes are on the crystal's structure and ground state.", "r²SCAN can give a metal moments that are too large, or that the real one lacks, and can choose the wrong order."], "caution": "The crystal's structure or ground state is in some doubt; see the notes after the results.", "structure": {"cell": {"a": 3.926, "b": 14.882, "c": 8.582}, "sites": [["Y", "1a", 0, 0, 0], ["Y", "1b", 0, 0.5, 0.4981], ["Y", "1c", 0.5, 0, 0.3584], ["Y", "1d", 0.5, 0.5, 0.8649], ["Y", "2g", 0, 0.1983, 0.4008], ["Y", "2g", 0, 0.2987, 0.899], ["Y", "2h", 0.5, 0.1178, 0.7193], ["Y", "2h", 0.5, 0.379, 0.2176], ["Ru", "1a", 0, 0, 0.5854], ["Ru", "1b", 0, 0.5, 0.1181], ["In", "2h", 0.5, 0.1661, 0.0992], ["In", "2h", 0.5, 0.333, 0.6003]], "relaxed_in": "r²SCAN", "starting_structure": "a calculated one from the Alexandria database"}, "values": {"plasma_frequency_eV": 2.2, "rms_fermi_velocity_1e5_m_per_s": 2.27, "resistivity_times_mean_free_path_1e-16_ohm_m2": 27.8, "lowest_plasma_frequency_eV": 1.08, "highest_plasma_frequency_eV": 3.48, "resistivity_times_mean_free_path_along_best_axis_1e-16_ohm_m2": 12.5, "resistivity_times_mean_free_path_along_worst_axis_1e-16_ohm_m2": 72.5, "spin_polarisation_of_current_percent": 1}, "ground_state": {"method": "r²SCAN", "program": "dft", "energy_above_hull_meV_per_atom": 34, "magnetic_order": "ferromagnetic", "kind_of_order_is_decided_in_this_method": false}, "notes_on_the_results": {"notes": ["The plasma frequency is 3.48 eV along a, 1.14 along b and 1.08 along c, with a root mean square of 2.20.", "The resistivity times λ is 12.5 × 10⁻¹⁶ Ω m² along a, 69.5 along b and 72.5 along c, with a harmonic mean of 27.8.", "The mean plasma frequency is 1.57 eV for the majority spin and 1.55 eV for the minority spin, which add in squares. In these sums the two spins have 0.60 and 0.40 states per eV and atom, with root-mean-square velocities of 2.08 and 2.52 × 10⁵ m/s. With one relaxation time, the current's spin polarisation is 1%, in favour of the majority spin.", "The remaining notes are on the crystal's structure and ground state.", "The crystal's relaxation began in space group P-62m with 9 atoms in the primitive cell, and didn't keep that symmetry.", "The magnetic order is undecided, since the lowest states are too close to rank with confidence."]}, "run_times": {"this_property": ["r²SCAN single point with band energies, 5 runs (18 atoms, 168 k-points, spin-polarised): from 1.9 min (bands at 40 k-points) to 4.7 min (bands at 320 k-points) on 16 vCPUs (AMD EPYC), summing to 18 min.", "BoltzTraP2, band interpolation and Boltzmann transport, 3 runs (18 atoms): from 4 s (30 bands, 40 irreducible k-points) to 4 s (31 bands, 210 irreducible k-points) on 4 vCPUs (AMD EPYC), summing to 12 s.", "Together these used 4.8 vCPU-hours."]}}